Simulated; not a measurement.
{"formula": "InBF4", "space_group": "Pnma", "property": "Bader charges", "method": {"name": "r²SCAN, with Bader's analysis of the density", "program": "our DFT code", "known_error": "In our tests on over 100 crystals, our DFT code's and VASP's mean charges of an element differed by 0.01 e in the median, and by about 0.3 e at most, in perchlorates, where our DFT code's match a calculation with all the electrons."}, "notes": ["A Bader charge is not an oxidation state: in a salt it's usually smaller, and in an alloy it also counts how the atoms share the space.", "Our own script averages the atoms' charges, and gives any maximum of the density on a bond between two like atoms of a non-metal or metalloid to those atoms.", "The remaining notes are on the crystal's structure and ground state.", "The gap of a halide in r²SCAN is typically 25 to 35% too narrow, by our tests."], "structure": {"cell": {"a": 9.058, "b": 5.605, "c": 7.278}, "sites": [["In", "4c", 0.1839, 0.25, 0.1699], ["B", "4c", 0.0692, 0.25, 0.6847], ["F", "4c", 0.1858, 0.25, 0.5575], ["F", "4c", 0.4334, 0.25, 0.9038], ["F", "8d", 0.0818, 0.0457, 0.7971]], "relaxed_in": "r²SCAN", "starting_structure": "a measured one from the Crystallography Open Database"}, "values": {"mean_charges_e": {"In": 0.99, "B": 2.52, "F": -0.88}, "mean_basin_volumes_Å3": {"In": 28.2, "B": 1.0, "F": 15.6}}, "ground_state": {"method": "r²SCAN", "program": "our DFT code", "energy_above_hull_meV_per_atom": 0, "magnetic_order": "none"}, "run_times": {"this_property": ["Our DFT code, r²SCAN single point with Bader charges (24 atoms, 96 k-points): 30 s on 4 vCPUs (AMD EPYC)."]}}